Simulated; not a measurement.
{"property": "binding energies and charge levels of a defect pair", "host": "α-Al₂O₃", "formula": "Al2O3", "space_group": "R-3c", "defect": "a vacancy of O next to an interstitial H", "symbol": "v_O–H_i", "method": "The defects' values and the gaps are calculated by DFT, and not measured. The main ones are the hybrid HSE06's, with PBE0's and r²SCAN's beside them where those were obtained. The program is the DFT code, a plane-wave PAW code, at 420 eV, with one mean-value k-point in each supercell. In every functional the cell is held at r²SCAN's lattice, and the host's sites and the distances between them are r²SCAN's. At each charge r²SCAN relaxed many starts in the small cell (sites, bonds made or broken, spins and random moves), and the best of those in the main cell. HSE06 then relaxed the best few at the charges that might be stable, with further starts where a carrier might settle on one atom. PBE0, whose gap is wider, relaxed HSE06's lowest states again. Charged cells have Kumagai and Oba's correction (Phys. Rev. B 89, 195205), by our own code, with the static permittivity. Band edges are the perfect crystal's in the same functional, a hybrid's from a coarse mesh plus r²SCAN's change to a fine one, and they aren't shifted to the measured gap. As a check of the size, r²SCAN's lowest structures were relaxed again in the large cell. There is no spin–orbit coupling, dispersion term or vibrational energy. Each run's spin is collinear and fixed. Open shells with no net spin were tried only on dangling bonds in a covalent crystal, or where some moments had turned over by themselves. Holes on separate anions were mostly tried only with parallel spins, so their net spin is undecided.", "known_error": "Against 60 measured levels of pairs, most of them in Si and none a deep one in an oxide, this method's HSE06 missed by 0.09 eV on average and by at most 0.42, so close levels or spins may be in the wrong order, and 14 of the 60 came out metastable or at or beyond a band's edge. Against 18 measured binding energies HSE06 missed by 0.21 eV on average and by at most 0.74, nearly always binding too strongly. Other functionals' values weren't checked against measurements. Levels in wide-gap oxides and nitrides are probably less sure, since they move with the share of exact exchange. The large cell moved about 95% of r²SCAN's levels and bindings by 0.09 eV or less, though it tends to move a layered host's further. Searching 61 defects again, with three times the random moves, found a lower state in HSE06 for 5 of them, by 0.2 to 0.5 eV, and at 7 of 183 stable charges.", "definitions": "The two parts are nearest neighbours of their kinds of site, and an interstitial lies beside its partner or on an atom beside it. A binding energy is the separate parts' energy less the pair's, so it's positive where they attract. At a fixed charge the parts share it in the cheapest way that their counted states allow, which may leave a hole (h⁺) or an electron (e⁻) to the crystal. At a given Fermi level each has its own stable charge, and electrons come and go at that level. A neutral defect is the lowest of its neutral state and its charged ones with their carriers given to the crystal, at the band's edge or self-trapped. Each charge has the lowest sites, shape and spin that were found for it, so a level may join states on unlike sites. Levels are thermodynamic. Stable charges, structures and unlabelled values are HSE06's. A level at or just beyond an edge is of a localised state, and may lie inside the real gap, above all where HSE06's is too narrow. Another functional's values are for the same charges, from its own valence band, and may lie outside its own gap. They're left out where no such state was obtained in it, or its lowest isn't counted. A state isn't counted if a carrier has over 30% of its weight spread on the far half of the atoms, so shallow, hydrogen-like levels are missing, and such a donor or acceptor shows as charged across the gap. Nor is one in which the host breaks down at an extreme charge, by joining its anions with more holes than the parts bring or by further atoms leaving their sites, though most that have a milder charge's shape do count, as do most pairs with v_O at +2. Such states weren't searched in full. A state's energy is its cell's less the perfect cell's, with its electrons exchanged at the valence band's top and no reservoir for its atoms. Its nearest atoms are in Å from its middle. An atom's moment is the spin in its share of the cell, which can be a neighbour's dangling bond's. A small v is a vacancy.", "notes_with_values_in_HSE06_unless_they_name_another_method": ["Some of these results are doubtful; see the notes after them."], "band_gap_eV": {"HSE06": 8.11, "PBE0": 8.86, "r2SCAN": 7.14}, "binding_energies": {"at_fixed_charge": [{"reaction": "v_O(+2) + H_i(+1) → v_O–H_i(+3)", "binding_eV": {"HSE06": -0.06, "PBE0": -0.07, "r2SCAN": -0.15, "r2SCAN_in_the_large_cell": -0.16}}, {"reaction": "v_O(0) + H_i(+1) → v_O–H_i(+1)", "binding_eV": {"HSE06": 3.43, "PBE0": 3.42, "r2SCAN": 3.62, "r2SCAN_in_the_large_cell": 3.61}}, {"reaction": "v_O(0) + H_i(-1) → v_O–H_i(-1)", "binding_eV": {"HSE06": 0.47, "PBE0": 0.46, "r2SCAN": 0.48, "r2SCAN_in_the_large_cell": 0.47}}, {"reaction": "v_O(-2) + H_i(-1) → v_O–H_i(-3)", "binding_eV": {"HSE06": 0.63, "PBE0": 0.63, "r2SCAN": 0.64, "r2SCAN_in_the_large_cell": 0.7}}], "by_fermi_level_in_HSE06": [{"fermi_level": "the valence band's top", "reaction": "v_O(+2) + H_i(+1) → v_O–H_i(+3)", "binding_eV": {"HSE06": -0.06}}, {"fermi_level": "mid-gap", "reaction": "v_O(+1) + H_i(+1) + e⁻ → v_O–H_i(+1)", "binding_eV": {"HSE06": 3.43}}, {"fermi_level": "the conduction band's bottom", "reaction": "v_O(-2) + H_i(-1) → v_O–H_i(-3)", "binding_eV": {"HSE06": 0.63}}], "between_neutral_defects_in_HSE06": {"binding_eV": {"HSE06": 2.49}, "with_their_carriers_in_the_crystal": []}}, "stable_charges_in_HSE06": [3, 1, -1, -3], "charge_transition_levels": [{"transition": "(+3/+1)", "above_valence_band_eV": {"HSE06": 2.01, "PBE0": 2.39, "r2SCAN": 1.08, "r2SCAN_in_the_large_cell": 1.08}, "below_conduction_band_in_HSE06_eV": 6.1}, {"transition": "(+1/-1)", "above_valence_band_eV": {"HSE06": 6.97, "PBE0": 7.35, "r2SCAN": 6.21, "r2SCAN_in_the_large_cell": 6.21}, "below_conduction_band_in_HSE06_eV": 1.14}, {"transition": "(-1/-3)", "above_valence_band_eV": {"HSE06": 7.8, "PBE0": 8.19, "r2SCAN": 7.07, "r2SCAN_in_the_large_cell": 7.04}, "below_conduction_band_in_HSE06_eV": 0.3}], "levels_of_metastable_charges_between": [{"transition": "(+3/+2)", "above_valence_band_eV": {"HSE06": 3.7, "r2SCAN": 2.76}, "below_conduction_band_in_HSE06_eV": 4.4}, {"transition": "(+2/+1)", "above_valence_band_eV": {"HSE06": 0.32, "r2SCAN": -0.61}, "below_conduction_band_in_HSE06_eV": 7.79}, {"transition": "(+1/0)", "above_valence_band_eV": {"HSE06": 7.0, "r2SCAN": 6.19}, "below_conduction_band_in_HSE06_eV": 1.1}, {"transition": "(0/-1)", "above_valence_band_eV": {"HSE06": 6.93, "r2SCAN": 6.24}, "below_conduction_band_in_HSE06_eV": 1.17}, {"transition": "(-1/-2)", "above_valence_band_eV": {"HSE06": 7.8, "PBE0": 8.19, "r2SCAN": 6.99, "r2SCAN_in_the_large_cell": 7.0}, "below_conduction_band_in_HSE06_eV": 0.3}, {"transition": "(-2/-3)", "above_valence_band_eV": {"HSE06": 7.81, "PBE0": 8.19, "r2SCAN": 7.15, "r2SCAN_in_the_large_cell": 7.08}, "below_conduction_band_in_HSE06_eV": 0.3}], "parts_alone": {"v_O": {"stable_charges_in_HSE06": [2, 1, 0, -2], "charge_transition_levels": [{"transition": "(+2/+1)", "above_valence_band_eV": {"HSE06": 3.46, "PBE0": 3.85, "r2SCAN": 2.6, "r2SCAN_in_the_large_cell": 2.61}, "below_conduction_band_in_HSE06_eV": 4.64}, {"transition": "(+1/0)", "above_valence_band_eV": {"HSE06": 4.05, "PBE0": 4.43, "r2SCAN": 3.31, "r2SCAN_in_the_large_cell": 3.31}, "below_conduction_band_in_HSE06_eV": 4.05}, {"transition": "(0/-2)", "above_valence_band_eV": {"HSE06": 7.89, "PBE0": 8.27, "r2SCAN": 7.15, "r2SCAN_in_the_large_cell": 7.16}, "below_conduction_band_in_HSE06_eV": 0.22}], "levels_of_metastable_charges_between": [{"transition": "(0/-1)", "above_valence_band_eV": {"HSE06": 7.91, "PBE0": 8.3, "r2SCAN": 7.1, "r2SCAN_in_the_large_cell": 7.11}, "below_conduction_band_in_HSE06_eV": 0.19}, {"transition": "(-1/-2)", "above_valence_band_eV": {"HSE06": 7.86, "PBE0": 8.25, "r2SCAN": 7.21, "r2SCAN_in_the_large_cell": 7.21}, "below_conduction_band_in_HSE06_eV": 0.25}]}, "H_i": {"stable_charges_in_HSE06": [1, -1], "charge_transition_levels": [{"transition": "(+1/-1)", "above_valence_band_eV": {"HSE06": 5.49, "PBE0": 5.87, "r2SCAN": 4.64, "r2SCAN_in_the_large_cell": 4.64}, "below_conduction_band_in_HSE06_eV": 2.62}], "levels_of_metastable_charges_between": [{"transition": "(+1/0)", "above_valence_band_eV": {"HSE06": 6.06, "PBE0": 6.45, "r2SCAN": 5.1, "r2SCAN_in_the_large_cell": 5.1}, "below_conduction_band_in_HSE06_eV": 2.04}, {"transition": "(0/-1)", "above_valence_band_eV": {"HSE06": 4.91, "PBE0": 5.3, "r2SCAN": 4.18, "r2SCAN_in_the_large_cell": 4.17}, "below_conduction_band_in_HSE06_eV": 3.19}]}}, "states": [{"method": "HSE06", "charge": 3, "stable_for_fermi_levels_eV": [0.0, 2.01], "net_spin_μB": 0, "structure": "One Al lies between the sites, with 6 O at 1.80 to 2.06 Å. One H lies between the sites, with 1 O at 0.98 Å. A 6-fold site of Al is empty, 1.53 Å from the Al and 1.38 Å from the H. A 4-fold site of O is empty, 3.19 Å from the Al and 2.68 Å from the H. The two empty sites are 1.97 Å apart. Those two atoms are 2.48 Å apart.", "energy_eV": {"HSE06": 546.144}, "of_which_Kumagai_Oba_correction_eV": 1.256, "nearest_atoms": ["Al -0.21 0.02 1.63", "H -0.10 -1.25 -0.50", "O 0.51 -1.33 -1.27", "O -1.06 -1.41 0.92", "O 1.45 -0.08 0.94", "O -0.96 1.53 0.97", "O -1.70 0.05 2.95", "O -1.63 0.01 -1.35", "O 0.61 1.27 3.00", "O 0.50 -1.36 2.99", "Al -0.32 2.91 -0.22", "Al 2.40 1.36 -2.21", "Al -0.35 -0.13 -2.65", "Al 2.19 -1.37 -0.36", "Al -0.23 -2.88 -2.14", "Al -2.53 -1.31 -0.44", "O -1.84 -2.86 -1.23", "O 1.39 0.11 -3.27", "O 1.44 -2.63 0.94", "Al -0.21 -0.02 4.14"], "next_state_found": {"method": "HSE06", "higher_by_eV": {"HSE06": 0.15}, "net_spin_μB": 0, "structure": "One Al lies between the sites, with 6 O at 1.79 to 2.04 Å. One H lies between the sites, with 1 O at 0.98 Å. A 6-fold site of Al is empty, 1.53 Å from the Al and 1.37 Å from the H. A 4-fold site of O is empty, 3.21 Å from the Al and 2.14 Å from the H. The two empty sites are 1.97 Å apart. Those two atoms are 2.45 Å apart."}}, {"method": "HSE06", "charge": 2, "stable_for_fermi_levels_eV": null, "net_spin_μB": 1, "structure": "One Al lies between the sites, with 6 O at 1.80 to 2.06 Å. One H lies between the sites, with 1 O at 0.98 Å. A 6-fold site of Al is empty, 1.53 Å from the Al and 1.37 Å from the H. A 4-fold site of O is empty, 3.20 Å from the Al and 2.68 Å from the H. The two empty sites are 1.97 Å apart. Those two atoms are 2.47 Å apart. Its largest moments, in μB, are 0.27 on Al, 0.27 on Al and 0.12 on Al.", "energy_eV": {"HSE06": 549.847}, "of_which_Kumagai_Oba_correction_eV": 0.527}, {"method": "HSE06", "charge": 1, "stable_for_fermi_levels_eV": [2.01, 6.97], "net_spin_μB": 0, "structure": "One H lies on a 4-fold site of O, with 4 Al at 1.91 to 2.16 Å.", "energy_eV": {"HSE06": 550.165}, "of_which_Kumagai_Oba_correction_eV": 0.128, "nearest_atoms": ["H -0.06 0.00 0.00", "Al -0.92 1.44 -0.91", "Al -0.92 -1.44 0.91", "Al 1.60 0.01 -1.39", "Al 1.60 -0.01 1.39", "O 2.19 -1.22 0.01", "O 2.19 1.22 -0.01", "O 0.59 1.36 -2.14", "O 0.59 -1.36 2.14"]}, {"method": "HSE06", "charge": 0, "stable_for_fermi_levels_eV": null, "net_spin_μB": 1, "structure": "One H lies between the sites, with 2 Al at 1.65 to 1.81 Å. A 4-fold site of O is empty, 0.41 Å from the H. Its largest moments, in μB, are 0.27 on Al, 0.23 on H and 0.15 on Al.", "energy_eV": {"HSE06": 557.17}, "of_which_Kumagai_Oba_correction_eV": 0}, {"method": "HSE06", "charge": -1, "stable_for_fermi_levels_eV": [6.97, 7.8], "net_spin_μB": 0, "structure": "One H lies between the sites, with 2 Al at 1.53 to 1.79 Å. A 4-fold site of O is empty, 1.19 Å from the H.", "energy_eV": {"HSE06": 564.105}, "of_which_Kumagai_Oba_correction_eV": 0.198, "nearest_atoms": ["H -0.42 -0.36 -0.23", "Al -0.28 1.42 -0.31", "Al -0.63 -1.14 1.07", "Al 1.84 0.40 1.48", "Al 1.95 0.43 -1.07", "O -1.24 0.48 -1.96", "O -2.36 -1.00 0.31", "O 0.23 -2.60 0.25", "O 1.17 -1.11 -1.91", "O 2.62 -0.91 0.21", "O 0.92 -1.02 2.34", "O -2.10 1.55 0.25"], "next_state_found": {"method": "HSE06", "higher_by_eV": {"HSE06": 0.03}, "net_spin_μB": 0, "structure": "One H lies between the sites, with 2 Al at 1.61 to 1.73 Å. A 4-fold site of O is empty, 1.79 Å from the H."}}, {"method": "HSE06", "charge": -2, "stable_for_fermi_levels_eV": null, "net_spin_μB": 1, "structure": "One H lies between the sites, with 2 Al at 1.62 to 1.70 Å. A 4-fold site of O is empty, 1.24 Å from the H. Of the host's other atoms, these have drawn together: Al–Al from 3.22 to 2.58 Å and Al–Al from 3.50 to 2.63 Å. Of the host's other atoms, these have drawn apart: O–Al from 1.97 to 2.94 Å. Its largest moments, in μB, are 0.26 on Al, 0.18 on Al and 0.11 on Al.", "energy_eV": {"HSE06": 571.907}, "of_which_Kumagai_Oba_correction_eV": 0.72}, {"method": "HSE06", "charge": -3, "stable_for_fermi_levels_eV": [7.81, 8.11], "net_spin_μB": 0, "structure": "One H lies between the sites, with 2 Al at 1.59 to 1.67 Å. A 4-fold site of O is empty, 1.11 Å from the H. Of the host's other atoms, these have drawn together: Al–Al from 3.22 to 2.60 Å, Al–Al from 3.50 to 2.56 Å and Al–Al from 3.85 to 2.55 Å. Of the host's other atoms, these have drawn apart: O–Al from 1.97 to 3.02 Å, O–Al from 1.97 to 2.59 Å, O–Al from 1.97 to 2.59 Å, O–Al from 1.97 to 2.68 Å and Al–O from 1.97 to 2.57 Å.", "energy_eV": {"HSE06": 579.713}, "of_which_Kumagai_Oba_correction_eV": 1.544, "nearest_atoms": ["H -0.36 -0.35 -0.23", "Al -0.25 1.27 0.14", "Al -0.69 -1.09 1.14", "Al 1.79 0.41 1.44", "Al 1.75 0.49 -1.14", "O -2.40 -1.00 0.30", "O -1.35 0.43 -2.05", "O 0.16 -2.58 0.25", "O 1.11 -1.16 -1.96", "O 2.56 -0.93 0.25", "Al -0.44 1.49 2.68"], "next_state_found": {"method": "HSE06", "higher_by_eV": {"HSE06": 0.11}, "net_spin_μB": 0, "structure": "One H lies between the sites, with 2 Al at 1.67 to 1.70 Å. A 4-fold site of O is empty, 1.26 Å from the H. Of the host's other atoms, these have drawn together: Al–Al from 3.22 to 2.44 Å and Al–Al from 3.50 to 2.51 Å. Of the host's other atoms, these have drawn apart: O–Al from 1.97 to 3.07 Å, O–Al from 1.97 to 2.65 Å and O–Al from 1.97 to 2.75 Å."}}], "search": {"charges_tried": [-5, -4, -3, -2, -1, 0, 1, 2, 3], "r2SCAN_relaxations_in_the_small_cell": 548, "r2SCAN_relaxations_in_the_main_cell": 61, "HSE06_relaxations": 19}, "host_crystal": {"lattice": "relaxed in r²SCAN", "primitive_cell_Å": ["-4.7587 0.0000 0.0000", "2.3794 -4.1212 0.0000", "-2.3794 1.3737 4.3315"], "atoms_Å": ["Al -4.7587 0.0000 1.9243", "Al 0.0000 -2.7474 2.4072", "Al -2.3794 -1.3737 0.2415", "Al -2.3794 -1.3737 4.0901", "O -3.3008 0.0000 3.2487", "O -1.4579 -2.7474 1.0829", "O -3.1083 -2.8586 3.2487", "O -1.6504 0.1112 1.0829", "O -0.7289 -1.2626 3.2487", "O -4.0298 -1.4849 1.0829"], "static_permittivity_in_r2SCAN_xx_yy_zz": [9.3, 9.3, 11.3], "supercells": {"small": {"atoms": 80, "nearest_image_Å": 9.5}, "main": {"atoms": 190, "nearest_image_Å": 12.7, "matrix": [[-2, -3, -1], [0, 2, -1], [3, 0, -1]], "k_point": [0.23, -0.23, -0.25]}, "large": {"atoms": 380, "nearest_image_Å": 16.1}}}, "notes_on_the_results": {"notes_with_values_in_HSE06_unless_they_name_another_method": ["v_O–H_i(+1) is simply that atom on the vacancy's site.", "v_O(-4) has a state in which atoms of the host have left their sites to take the further electrons, which isn't counted. It would lie under the more positive charges for a Fermi level above 8.07 eV."]}, "run_times": ["search of many r²SCAN relaxations, four at a time, in the small cell, 14 runs (79 to 81 atoms): 392 to 900 s each on 16 vCPUs (AMD EPYC).", "r²SCAN relaxation, in the main cell, 62 runs: 32 to 267 s each on 8 vCPUs (AMD EPYC, Intel Xeon).", "HSE06 band edges, in the primitive cell (10 atoms): 9 s on 32 vCPUs (AMD EPYC).", "r²SCAN band edges, in the primitive cell, 2 runs (10 atoms): 8 to 29 s each on 32 vCPUs (AMD EPYC).", "HSE06 relaxation, in the main cell, 20 runs: 5 to 17 s each on one H100.", "r²SCAN relaxation, in the large cell: 32 s on 32 vCPUs (AMD EPYC).", "r²SCAN relaxation, in the large cell, 5 runs: 5 to 10 s each on one H100.", "PBE0 relaxation, in the main cell, 6 runs: 5 to 8 s each on one H100.", "PBE0 band edges, in the primitive cell (10 atoms): 10 s on 32 vCPUs (AMD EPYC)."]}